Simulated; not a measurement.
{"formula": "NdPd2O4", "space_group": "I4_1/a", "property": "orbital make-up of the electronic states", "method": {"name": "r²SCAN, with Löwdin's projections of the states", "program": "our DFT code", "known_error": "In our tests on 61 crystals, our DFT code and VASP agreed within 0.05 eV on a centre and 1 point on a share nine times in ten, but another choice of orbitals often changes a share by 10 to 60% of itself, and typically moves a centre by 0.1 eV, or by 0.3 for an early metal's d and 0.7 for a metal's p."}, "notes": ["Our DFT code projects the states on free atoms' orbitals, made orthogonal by Löwdin's method, and our own script averages over energy, so counts and shares are approximate.", "A shell's centre is the mean energy of the middle 80% of its filled states, over all its element's atoms, and its marks are the means around their 10% and 90% points. Its count includes its share of the bonds, so a formally empty shell has one too.", "What a shell has below the lowest energy that is counted, as in the 2s bands of N, O and F, is left out, so its count can be short.", "Energies are from the Fermi level, and states are counted down to −12 eV. A shell may have gaps between its marks, so its centre is a mean and needn't be a level. Weight in a distant band can pull a mark far out, and the centre too.", "Densities of states are of both spins, and are converged to about 5%, except beside narrow peaks and in dips. Those at the Fermi level are averaged over about 0.1 eV, so beside a steep edge they take in its tail.", "The rest of the states lies in shells that aren't named, such as most elements' outer s, or in no orbital, as between the atoms. Most metals' empty p shells aren't projected on, so their neighbours' counts and shares take in part of that weight.", "The d shell of Nd is wide enough to take in part of the neighbours' states, so its weight in the filled states and at the Fermi level can be too high.", "The remaining notes are on the crystal's structure and ground state.", "Nd is calculated as trivalent, with its 4f electrons held in the core, so their moment and levels are left out. Its PAW file is pslibrary's, regenerated with an added f projector that was set by agreement with VASP."], "values": {"filled_shells": {"Nd 5d": {"electrons_per_atom": 1.2, "centre_eV": -3.62, "lower_mark_eV": -5.8, "upper_mark_eV": -1.0}, "Pd 4d": {"electrons_per_atom": 8.4, "centre_eV": -2.79, "lower_mark_eV": -5.6, "upper_mark_eV": -0.6}, "O 2p": {"electrons_per_atom": 4.9, "centre_eV": -3.29, "lower_mark_eV": -5.7, "upper_mark_eV": -0.8}}, "states_at_the_fermi_level_per_eV_per_atom": 0.6, "mean_states_per_eV_per_atom_in_ranges_from_the_fermi_level": {"−1.5 to 0 eV": 1.02, "−0.3 to 0 eV": 0.66, "0 to 0.3 eV": 0.38, "0 to 1.5 eV": 0.096}, "shares_at_the_fermi_level_percent": {"Pd 4d": 51, "O 2p": 43, "Nd 5d": 1, "the rest": 5}, "states_at_the_fermi_level_per_eV_per_atom_of_its_element": {"Nd 5d": 0.058, "Pd 4d": 1.06, "O 2p": 0.45}}, "structure": {"origin_choice": 2, "cell": {"a": 5.87, "c": 10.19}, "sites": [["Nd", "4a", 0, 0.25, 0.125], ["Pd", "8d", 0, 0, 0.5], ["O", "16f", 0.1496, 0.0492, 0.3243]], "relaxed_in": "r²SCAN", "starting_structure": "a calculated one from the Materials Project"}, "ground_state": {"method": "r²SCAN", "program": "our DFT code", "energy_above_hull_meV_per_atom": 0, "magnetic_order_without_4f_moments": "none"}, "notes_on_the_results": {"notes": ["Within 1.5 eV of the Fermi level the density of states, per eV and atom and averaged over about 0.1 eV, is highest (1.54) at −1.20 eV. It stays above half of that from −1.88 to −0.73 eV, which reaches beyond those 1.5 eV. Within 1.5 eV of the Fermi level it is lowest (0.000) at +1.15 eV."]}, "run_times": {"this_property": ["Our DFT code, r²SCAN single point with density of states (14 atoms, 7×7×7 k-mesh, 13×13×13 k-mesh for the density of states, spin-polarised): 68 s on 16 vCPUs (AMD EPYC)."]}}